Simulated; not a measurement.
{"formula": "PbGaTeO6", "space_group": "P-31c", "property": "optical response and colour of a metal", "method": {"name": "r²SCAN", "program": "dft", "known_error": "In our tests on 21 metals, its reflectance near 633 nm missed the measured one by 4 percentage points in the median, but by 19 to 28 in copper, TiN and AuAl₂, and in an earlier test by 38 in VN."}, "notes": ["The spectrum is that of independent particles, without local fields or spin–orbit coupling. The free electrons' damping isn't calculated, but taken as 0.1 eV. The transitions between bands are smeared by 0.1 eV, and their lifetimes, which would smooth peaks and dips, are left out.", "A reflectance is a flat surface's at normal incidence, and the colour is that of its mirror reflection in daylight. They and ε are means over polarisations. The film is free-standing and has that mean ε, and the sunlight is AM1.5G. The sphere is far smaller than the wavelength, and a value for a range is a mean over photon energy. The dip is the lowest clear local minimum from 390 to 750 nm, and its place is only rough.", "The lowest plasmon is taken as the first energy at which ε₁ rises through zero with an ε₂ under 2, or under 5 if that zero is sharp. The strongest peak of energy loss can lie far higher."], "caution": "The crystal's structure or ground state is in some doubt; see the notes after the results.", "structure": {"cell": {"a": 5.179, "c": 9.881}, "sites": [["Pb", "2b", 0, 0, 0], ["Ga", "2c", "1/3", "2/3", 0.25], ["Te", "2d", "2/3", "1/3", 0.25], ["O", "12i", 0.0068, 0.3731, 0.6423]], "relaxed_in": "r²SCAN", "starting_structure": "a calculated one from the Alexandria database"}, "values": {"unscreened_plasma_energy_of_free_electrons_eV": 2.71, "least_unscreened_plasma_energy_over_polarisations_eV": 2.43, "polarisation_of_plasmon_and_onset": "along c", "lowest_plasmon_eV": 1.32, "interband_onset_eV": 1.64, "width_of_clear_window_above_plasmon_eV": 0.32, "reflectance_percent": {"450 nm": 19, "550 nm": 15, "633 nm": 16, "650 nm": 16}, "permittivity_at_633_nm": {"ε1": 4.4, "ε2": 2.3}, "dip_in_reflectance": {"wavelength_nm": 390, "reflectance_percent": 11}, "interband_ε2": {"0.5 eV": 0.03, "0.75 eV": 0.01, "1 eV": 0.0, "1.25 eV": 0.0, "1.5 eV": 0.06, "2 eV": 2.3, "3 eV": 2.6, "5 eV": 0.81}, "colour_CIELAB": {"L*": 46, "a*": 2, "b*": -5, "C*": 5}, "sunlight_absorbed_by_an_opaque_piece_percent": 74, "daylight_through_a_10_nm_film_percent": 76, "width_of_hyperbolic_range_eV": 0.16, "absorption_of_a_small_sphere_in_water_um2_per_um3": {"400 to 700 nm": 12, "700 to 1350 nm": 9.6}, "mean_interband_ε2_from_800_to_2500_nm": 0.01}, "ground_state": {"method": "r²SCAN", "program": "dft", "energy_above_hull_meV_per_atom": 33, "magnetic_order": "none"}, "notes_on_the_results": {"notes": ["The free electrons' plasma energy is 2.71 eV (2.4 across c and 3.2 along c). The plasmon is given for light polarised along c, where the crystal conducts best. With the transitions between bands, the lowest plasmon lies at 1.32 eV, where that polarisation's ε₁ rises through zero and ε₂, with the free electrons' part, is 0.44. By axis, the lowest plasmons are: 1.08 eV across c and 1.32 eV along c.", "Up to 8 eV, the mean ε₂ of the transitions between bands has local peaks of 3.7 at 2.8 eV, 2.9 at 3.6 eV and 3.6 at 5.6 eV. For light polarised along c, the ε₂ of the transitions between bands first reaches 1 at 1.64 eV. It stays under 1 from the plasmon up to 1.64 eV, which is a clear window of 0.32 eV.", "At 633 nm, depending on the polarisation, it reflects 18% across c and 13% along c, a contrast of 5 points.", "Between 0.5 and 5 eV, a small sphere of it in water absorbs with its most prominent peak at 0.85 eV, where its cross-section for each volume is 64 μm² per μm³ and ε is −3.4 + 0.95i for the polarisation that absorbs most. The sphere's plasmon needs ε₁ near −3.5 and a small ε₂.", "From 1.12 eV to 1.28 eV the crystal is hyperbolic: ε₁ is negative for one polarisation and positive for another, and in both larger in size than ε₂. The loss matters least at 1.18 eV, where ε is 0.98 + 0.36i across c and −1.8 + 0.62i along c. Its lower end is set by the positive ε₁, and just beyond it ε is 0.33 + 0.43i across c. Its upper end is set by the negative ε₁, and just beyond it ε is −0.39 + 0.47i along c.", "The remaining notes are on the crystal's structure and ground state.", "By the formula's charges, its Te has a partly filled s shell, so in the real crystal those ions may split into two valences and open a gap. In our tests BaBiO₃, SrBiO₃ and BiO₂ were metals with one Bi site, but had gaps in lower forms with two."]}, "run_times": {"this_property": ["r²SCAN single point with independent-particle optics (18 atoms, 324 k-points, 153 bands, k·p interpolation between the k-points): 2.1 min on 4 vCPUs (Intel Xeon)."]}}